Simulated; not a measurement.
{"formula": "CrTiWO6", "space_group": "P4_2nm", "property": "effective masses", "method": {"name": "r²SCAN+U without spin–orbit coupling or phonons, as the bare bands' conductivity masses, averaged over each edge's carriers at 300 K", "program": "The DFT code and BoltzTraP2 26.3.1"}, "notes": ["A carrier's mass is the harmonic mean over directions.", "The distance to the next band is the least at one k-point, among the states within 0.1 eV of the edge.", "A density-of-states mass is that of one band with both spins which would hold as many carriers.", "Spin–orbit coupling on its heavy atoms can change the masses markedly.", "The moments are held in their order, which a real crystal may have lost at 300 K. Another order, even of nearly the same energy, can halve or double a heavy mass.", "These masses can depend strongly on the U, and with the same U two codes differed by a quarter in one of our tests. Real carriers in such a crystal may hop as small polarons, which are left out.", "Coordinates of k are in the reciprocal axes of the conventional cell.", "The remaining notes are on the crystal's structure and ground state.", "The gap in r²SCAN+U may be too narrow, but a U on Mo or W can also open a gap in a crystal that is really a metal.", "The magnetic orders were compared without spin–orbit coupling, which is strong on W, and can change which is lowest.", "r²SCAN+U can choose the wrong magnetic order, or give one to a crystal that really has none."], "caution": "Some of these results are doubtful; see the notes after them.", "structure": {"cell": {"a": 4.573, "c": 9.117}, "sites": [["Cr", "2a", 0, 0, 0], ["Ti", "2a", 0, 0, 0.3384], ["W", "2a", 0, 0, 0.6665], ["O", "4c", 0.196, 0.196, 0.4956], ["O", "4c", 0.1961, 0.1961, 0.833], ["O", "4c", 0.2016, 0.2016, 0.167]], "relaxed_in": "r²SCAN+U (U = 1 eV on Cr, 1.4 eV on Ti and 3 eV on W)", "starting_structure": "a calculated one from the Alexandria database"}, "values": {"electron_mass_mₑ": 1.3, "electron_masses_by_direction_mₑ": {"in the ab plane": 1.3, "along c": 1.2}, "electron_density_of_states_mass_mₑ": 1.9, "effective_density_of_conduction_states_at_300_K_per_cm3": 6.7e+19, "conduction_bottom_at": "near k = (0.23, 0.23, 0)", "distance_to_the_next_conduction_band_of_its_spin_eV": 0.43, "distance_to_the_conduction_bottom_of_the_other_spin_eV": 0.48, "hole_mass_mₑ": 3.3, "hole_masses_by_direction_mₑ": {"in the ab plane": 2.4, "along c": 16}, "hole_density_of_states_mass_mₑ": 11, "effective_density_of_valence_states_at_300_K_per_cm3": 9e+20, "valence_top_at": "R", "distance_to_the_next_valence_band_of_its_spin_eV": 0.0, "distance_to_the_valence_top_of_the_other_spin_eV": 1.28}, "ground_state": {"method": "r²SCAN+U", "program": "dft", "energy_above_hull_meV_per_atom": 6, "magnetic_order": "ferromagnetic"}, "notes_on_the_results": {"notes": ["Two bands of one spin meet at the valence top."], "on_the_method": {"known_error": "We have no test on magnets or on bands as narrow as its holes', whose masses depend strongly on the functional and the U, and whose real carriers often hop as small polarons."}}, "run_times": {"this_property": ["r²SCAN+U single point with band energies, 6 runs (18 atoms, 196 k-points, spin-polarised): from 22 s (bands at 40 k-points) to 67 s (bands at 320 k-points) on 16 vCPUs (AMD EPYC), summing to 4.5 min.", "r²SCAN+U single point with band energies (18 atoms, 196 k-points, bands at 2 k-points, spin-polarised): 41 s on 4 vCPUs (AMD EPYC).", "BoltzTraP2, band interpolation and Boltzmann transport (18 atoms, 5 bands, 676 irreducible k-points): 23 s on 4 vCPUs (AMD EPYC).", "Together these used 76 vCPU-minutes."]}}